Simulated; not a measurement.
{"step": "CH3C* → CH2C* + H*", "face": "C54-TiSi₂(111)", "about": "Part of a network of reactions for the thermal atomic layer deposition of TiSi2 on itself. The slab was cut from the crystal at rev-vdW-DF2's lattice (a = 4.805, b = 8.267, c = 8.541 Å), and is 6.9 Å thick, with its lowest 42% of atoms held and Si outermost. In rev-vdW-DF2 it had the lowest surface energy of 26 endings of 9 low-index faces that aren't polar, each in its smallest cell, at chemical potentials midway between those of the film's equilibria with its two neighbouring solids. In rev-vdW-DF2's tests of this slab with Cl, CO and an adatom, a finer k-mesh than the energies' moved an energy of adsorption by up to 0.01 eV (1.1%), a wider cell (where the site was the same) by 0.006 eV (0.5%), and more held layers by 0.04 eV (3.5%), where the percentages are of those energies' mean size. The film is taken to be this form of the crystal, though it may grow in another, or be amorphous.", "method": "Plane-wave PAW DFT in our DFT code. rev-vdW-DF2 made the structures and vibrations, from starts that learned potentials proposed, and r²SCAN+rVV10, optB88-vdW and RPBE are single points on those structures. optB88-vdW is close kin to rev-vdW-DF2, so their agreement shows little, and RPBE has no dispersion, so it binds large fragments too weakly. A star marks what is adsorbed. Each fragment is alone in its cell on a clean face, where a film that grows is crowded and rough. Energies are electronic, with no zero-point energy unless they say so. The slab is Ti24Si48, with its lowest 30 atoms held, in a cell of 1.36 nm² by 22.5 Å, with a dipole correction. Its k-mesh is 2×2 shifted for structures and 3×3 for energies, which are extrapolated from a Gaussian smearing of 0.2 eV. Each energy had a search for lower electronic states. rev-vdW-DF2's also tested for a magnet, and the other methods have spin only where it found one. Wavenumbers are with the slab held still, so by the reduced mass the stretch of a bond to one of its atoms is too low, by up to about half where that atom is much the lighter. Reactants and products are each at their lowest found, and apart, from runs that aren't among those timed here. Atoms count as bonded within 1.22 times the sum of their covalent radii plus 0.1 Å, and hollows of different stacking aren't told apart.", "search": "The learned potential PET-MAD began 18 scans and 40 guesses with the bonds half made, and refined the lowest, which it also tried at 24 other places. Another learned potential climbed from 32 copies of the lowest tops. DFT tried 2 of the lowest paths, and a lower one may exist. Moves between sites and conformers are taken to be faster than the step. One calculator jumped between all these structures, which is the likely cause of any warning on its trajectory's energy.", "known_errors": ["Against 15 barriers of small molecules on Ru, Rh, Ir and NiAl, derived from measurements (three are those of functionals that match molecular beams, one of them RPBE), the mean absolute error was 0.41 eV (46% of the mean size) in rev-vdW-DF2, 0.50 (55%) in r²SCAN+rVV10, 0.35 (39%) in optB88-vdW and 0.16 (18%) in RPBE. On average rev-vdW-DF2 put the 7 from the gas 0.56 eV (77%) too low, the 5 splittings on the surface 0.29 eV (31%) too low and the 3 recombinations 0.28 eV (22%) too high. In rev-vdW-DF2, 29 differences between them of over 0.2 eV (0.87 on average) were 58% off, and 86% had the right sign. So rev-vdW-DF2 missed our pass mark (0.2 eV and 25%, with differences under 50% off and 85% right in sign). RPBE met it. Trends between faces are barely tested. No measured case had a halogen, a precursor or a large ligand, or was on Mo or a silicide.", "A random 162 steps were searched again on PET-MAD alone, about three times as hard and from another seed. In rev-vdW-DF2 its top was over 0.1 eV lower (about 14% of a typical barrier) in 24, and that much higher in 11. Only 10 of the lower ones were converged saddles that lead to the products, and those were at most 0.5 eV lower.", "As a test of the program alone, VASP made r²SCAN+rVV10 single points on the same structures for 1099 steps of smaller fragments without spin. Its barriers differed from our DFT code's by a mean 0.004 eV (0.6% of their mean size), and by at most 0.03."], "outcome": "The top is a saddle that was converged on DFT's forces, with a negative curvature along its mode. DFT relaxations from its two sides gave the structures before and after it. Those could stop at 0.05 eV/Å, so either may be a shelf and no true minimum.", "top_above_the_reactants_eV": {"rev-vdW-DF2": 0.64, "r²SCAN+rVV10": 0.68, "optB88-vdW": 0.65, "RPBE": 0.73, "range": "0.09 eV, 13% of their mean size (0.04 eV without RPBE)"}, "reaction_energy_eV": {"rev-vdW-DF2": 0.21, "r²SCAN+rVV10": 0.23, "optB88-vdW": 0.18, "RPBE": 0.3, "range": "0.12 eV, 52% of their mean size (0.05 eV without RPBE)", "signs": "agree"}, "rates": {"about": "By transition-state theory, at kT/h over the highest in free energy of the top and the two sides, with no tunnelling, diffusion or count of equivalent paths. Where two fragments meet, a constant is per site, and is to be multiplied by both coverages. The adsorbate's atoms vibrate harmonically on a rigid slab, with imaginary modes and those under 50 cm⁻¹ raised to that, which understates the entropy of what is loosely bound.", "°C": [200, 300, 400], "forward": {"rev-vdW-DF2_zero_point_change_to_the_top_eV": -0.11, "rev-vdW-DF2_prefactor_over_the_top_at_300_°C_per_s": "1.1e+12", "log10_rate_constant_per_s": {"rev-vdW-DF2": [6.4, 7.4, 8.1], "r²SCAN+rVV10": [6.0, 7.1, 7.8], "optB88-vdW": [6.3, 7.3, 8.0], "RPBE": [5.4, 6.6, 7.4], "range": [1.0, 0.8, 0.7], "range_without_RPBE": [0.4, 0.3, 0.3]}}, "backward": {"rev-vdW-DF2_zero_point_change_to_the_top_eV": -0.02, "rev-vdW-DF2_prefactor_over_the_top_at_300_°C_per_s": "5.4e+12", "log10_rate_constant_per_s": {"rev-vdW-DF2": [8.3, 9.1, 9.6], "r²SCAN+rVV10": [8.2, 9.0, 9.6], "optB88-vdW": [7.9, 8.8, 9.4], "RPBE": [8.3, 9.1, 9.7], "range": [0.4, 0.3, 0.3], "range_without_RPBE": [0.4, 0.3, 0.2]}}}, "in_rev-vdW-DF2": {"apart": {"CH3C*": "C to 2 Si and 2 Ti", "CH2C*": "C to 2 Si and 1 Ti; C to 1 Ti", "H*": "H to 1 Si and 1 Ti"}, "along_the_path": {"before": {"eV_against_the_top_on_the_structures_mesh": -0.32, "parting_C2–H5_Å": 1.16, "bonded": "C to 2 Si and 1 Ti; C to 1 Ti"}, "top": {"eV_against_the_top_on_the_structures_mesh": 0.0, "parting_C2–H5_Å": 1.61, "bonded": "C to 2 Si and 1 Ti; C to 1 Ti; H to 1 Ti"}, "after": {"eV_against_the_top_on_the_structures_mesh": -0.27, "parting_C2–H5_Å": 2.42, "bonded": "C to 2 Si and 1 Ti; C to 1 Ti; H to 1 Si and 1 Ti"}}, "at_the_top": {"bonds_to_the_slab_Å": {"C1–Si(s)": [1.84, 1.86], "C1–Ti(s)": [2.24], "C2–Ti(s)": [2.46], "H5–Ti(s)": [1.84]}, "own_bonds_Å": {"C1–C2": 1.42, "C2–H3": 1.1, "C2–H4": 1.09}, "bader_charge_e": -1.87, "bader_charges_e": {"C1": -1.64, "C2": -0.09, "H3": 0.04, "H4": 0.04, "H5": -0.23}, "work_function_eV": {"clean": 4.68, "with_it": 4.45}, "d_band_centre_of_the_bonded_atoms_when_clean_eV": 1.13, "largest_move_of_a_slab_atom_Å": 0.34, "wavenumbers_cm-1": "881i 218 290 440 483 576 611 884 1037 1065 1266 1433 1476 2975 3055", "structure_Å": "C1 0.00 0.00 0.76; C2 0.08 -1.17 1.55; H3 0.98 -1.31 2.18; H4 -0.82 -1.59 2.00; H5 0.75 -2.32 0.63; Ti(s) 0.04 -1.53 -0.88; Si(s) -1.20 0.73 -0.46; Si(s) 1.51 0.78 0.07"}}, "run_times": ["a search for a fragment's poses with the learned potential PET-MAD (77 atoms): 289 s on 16 vCPUs (AMD EPYC).", "a search for a step's saddles with the learned potential PET-MAD (77 atoms): 482 s on 16 vCPUs (AMD EPYC).", "rev-vdW-DF2 search for a saddle and its ends in our DFT code, with the learned potential PET-MAD choosing the steps (77 atoms): 552 s on 16 vCPUs (AMD EPYC).", "rev-vdW-DF2 relaxation of a slab in our DFT code (72 atoms): 25 s on 16 vCPUs (AMD EPYC).", "rev-vdW-DF2 single point on a slab in our DFT code, with a search for lower electronic states, 3 runs (72 to 77 atoms): 15 to 208 s each on 16 vCPUs (AMD EPYC).", "r²SCAN+rVV10 single point on a slab in our DFT code, with a search for lower electronic states, 2 runs (72 to 77 atoms): 68 to 115 s each on 16 vCPUs (AMD EPYC).", "optB88-vdW single point on a slab in our DFT code, with a search for lower electronic states, 2 runs (72 to 77 atoms): 23 to 116 s each on 16 vCPUs (AMD EPYC, Intel Xeon).", "RPBE single point on a slab in our DFT code, with a search for lower electronic states, 2 runs (72 to 77 atoms): 27 to 31 s each on 16 vCPUs (AMD EPYC).", "searches for saddles and their ends with a learned potential, and not DFT (77 atoms): 17 s on one shared H100.", "rev-vdW-DF2 force constants of an adsorbate by finite differences in our DFT code (77 atoms): 404 s on 16 vCPUs (AMD EPYC)."]}